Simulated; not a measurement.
{"formula": "HoNi2B2", "space_group": "C2/c", "property": "orbital make-up of the electronic states", "method": {"name": "r²SCAN, with Löwdin's projections of the states", "program": "our DFT code", "known_error": "In our tests on 61 crystals, our DFT code and VASP agreed within 0.05 eV on a centre and 1 point on a share nine times in ten, but another choice of orbitals often changes a share by 10 to 60% of itself, and typically moves a centre by 0.1 eV, or by 0.3 for an early metal's d and 0.7 for a metal's p."}, "notes": ["Our DFT code projects the states on free atoms' orbitals, made orthogonal by Löwdin's method, and our own script averages over energy, so counts and shares are approximate.", "A shell's centre is the mean energy of the middle 80% of its filled states, over all its element's atoms, and its marks are the means around their 10% and 90% points. Its count includes its share of the bonds, so a formally empty shell has one too.", "Energies are from the Fermi level, and states are counted down to −12 eV, or −17 for Ho 5d and B 2p. A shell may have gaps between its marks, so its centre is a mean and needn't be a level. Weight in a distant band can pull a mark far out, and the centre too.", "Densities of states are of both spins, and are converged to about 5%, except beside narrow peaks and in dips. Those at the Fermi level are averaged over about 0.1 eV, so beside a steep edge they take in its tail.", "The rest of the states lies in shells that aren't named, such as most elements' outer s, or in no orbital, as between the atoms. Most metals' empty p shells aren't projected on, so their neighbours' counts and shares take in part of that weight.", "The d shell of Ho is wide enough to take in part of the neighbours' states, so its weight in the filled states and at the Fermi level can be too high.", "The remaining notes are on the crystal's structure and ground state.", "Ho is calculated as trivalent, with its 4f electrons held in the core, so their moment and levels are left out. Its PAW file is pslibrary's, regenerated with an added f projector that was set by agreement with VASP."], "structure": {"cell": {"a": 8.342, "b": 5.22, "c": 6.802, "beta": 126.89}, "sites": [["Ho", "4e", 0, 0.1194, 0.25], ["Ni", "8f", 0.1258, 0.4052, 0.7003], ["B", "8f", 0.1703, 0.3261, 0.0253]], "relaxed_in": "r²SCAN", "starting_structure": "a calculated one from the Materials Project"}, "values": {"filled_shells": {"Ho 5d": {"electrons_per_atom": 2.1, "centre_eV": -3.22, "lower_mark_eV": -8.1, "upper_mark_eV": -0.6}, "Ni 3d": {"electrons_per_atom": 8.7, "centre_eV": -2.76, "lower_mark_eV": -4.7, "upper_mark_eV": -1.4}, "B 2p": {"electrons_per_atom": 2.7, "centre_eV": -4.19, "lower_mark_eV": -7.6, "upper_mark_eV": -1.1}}, "states_at_the_fermi_level_per_eV_per_atom": 0.44, "mean_states_per_eV_per_atom_in_ranges_from_the_fermi_level": {"−1.5 to 0 eV": 0.44, "−0.3 to 0 eV": 0.41, "0 to 0.3 eV": 0.42, "0 to 1.5 eV": 0.42}, "shares_at_the_fermi_level_percent": {"Ni 3d": 41, "B 2p": 26, "Ho 5d": 24, "the rest": 8}, "states_at_the_fermi_level_per_eV_per_atom_of_its_element": {"Ho 5d": 0.53, "Ni 3d": 0.46, "B 2p": 0.29}}, "ground_state": {"method": "r²SCAN", "program": "our DFT code", "energy_above_hull_meV_per_atom": 0, "magnetic_order_without_4f_moments": "none"}, "notes_on_the_results": {"notes": ["Within 1.5 eV of the Fermi level the density of states, per eV and atom and averaged over about 0.1 eV, is highest (0.81) at −1.45 eV. Within 1.5 eV of the Fermi level it is lowest (0.20) at −0.50 eV."]}, "run_times": {"this_property": ["Our DFT code, r²SCAN single point with density of states (10 atoms, 9×9×9 k-mesh, 16×16×16 k-mesh for the density of states): 44 s on 16 vCPUs (AMD EPYC)."]}}